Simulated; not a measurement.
{"formula": "CsCaTbCl6", "space_group": "P312", "property": "effective masses", "method": {"name": "r²SCAN+rVV10 without spin–orbit coupling or phonons, as the bare bands' conductivity masses, averaged over each edge's carriers at 300 K", "program": "Our DFT code and BoltzTraP2 26.3.1"}, "notes": ["A carrier's mass is the harmonic mean over directions.", "The distance to the next band is the least at one k-point, among the states within 0.1 eV of the edge.", "Real 4f levels, which are left out, can lie within the gap, and then take the place of a band edge.", "Coordinates of k are in the reciprocal axes of the conventional cell.", "The remaining notes are on the crystal's structure and ground state.", "Tb is calculated as trivalent, with its 4f electrons held in the core, so their moment and levels are left out. Its PAW file is pslibrary's, regenerated with an added f projector that was set by agreement with VASP.", "The gap in r²SCAN+rVV10 is usually too narrow, but the 4f levels that are left out, above all Pr's and Tb's, can really lie inside a wide gap, and make the real one narrower still."], "caution": "Some of these results are doubtful; see the notes after them.", "structure": {"cell": {"a": 7.076, "c": 7.309}, "sites": [["Cs", "1a", 0, 0, 0], ["Ca", "1d", "1/3", "2/3", 0.5], ["Tb", "1f", "2/3", "1/3", 0.5], ["Cl", "6l", 0.3863, 0.0077, 0.7105]], "relaxed_in": "r²SCAN+rVV10", "starting_structure": "a calculated one from the Alexandria database"}, "values": {"electron_mass_mₑ": 5.4, "electron_masses_by_direction_mₑ": {"in the ab plane": 4.4, "along c": 9.4}, "electron_density_of_states_mass_mₑ": 7.7, "effective_density_of_conduction_states_at_300_K_per_cm3": 5.4e+20, "conduction_bottom_at": "near k = (0.67, −0.33, 0.44)", "distance_to_the_next_conduction_band_eV": 0.0, "hole_mass_mₑ": 6.8, "hole_masses_by_direction_mₑ": {"in the ab plane": 6.6, "along c": 7.3}, "hole_density_of_states_mass_mₑ": 14, "effective_density_of_valence_states_at_300_K_per_cm3": 1.3e+21, "valence_top_at": "near k = (0.33, 0.33, 0.12)", "distance_to_the_next_valence_band_eV": 0.0}, "ground_state": {"method": "r²SCAN+rVV10", "program": "our DFT code", "energy_above_hull_meV_per_atom": 44, "magnetic_order_without_4f_moments": "none"}, "notes_on_the_results": {"notes": ["HSE06 puts the valence top at Γ, so the holes' masses may differ from these."], "on_the_method": {"known_error": "We have no test on bands as narrow as its electrons' and holes', whose masses depend strongly on the functional, and whose real carriers often hop as small polarons."}}, "run_times": {"this_property": ["Our DFT code, r²SCAN+rVV10 single point with band energies, 2 runs (9 atoms, 4×4×4 k-mesh): 12 s (bands at 1 k-point) and 24 s (bands at 33 k-points) on 4 vCPUs (Intel Xeon).", "Our DFT code, r²SCAN+rVV10 single point with band energies, 4 runs (9 atoms, 4×4×4 k-mesh): from 12 s to 35 s (both of those: bands at 320 k-points) on 16 vCPUs, summing to 78 s.", "BoltzTraP2, band interpolation and Boltzmann transport (9 atoms, 13 bands, 351 irreducible k-points): 4 s on 4 vCPUs (AMD EPYC).", "Together these used 23 vCPU-minutes."]}}